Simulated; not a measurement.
{"formula": "Cs5KI6", "space_group": "C2/m", "property": "relaxed structure and formation energy", "method": {"name": "r²SCAN+rVV10", "program": "our DFT code"}, "notes": ["A learned potential took the relaxation's first steps, and DFT finished it. No distortion of lower symmetry was looked for, except any that an order of spins or orbitals brings, so the crystal may be unstable against one.", "The values with spin–orbit coupling rest on a further run, with no atom moved. All the others leave it out. In our tests on six compounds, our DFT code and VASP differed by 0.01 eV per atom on average in the coupling's effect on the formation energy.", "The hull is built from a list of measured and predicted phases of these elements, in the same method. Most of those were relaxed by a learned potential and then loosely by DFT, which in a few left the potential's cell as it was.", "A label such as Cs1 counts that element's sites, in the structure's order.", "The formation energy is relative to bcc Cs, bcc K and solid I₂.", "Our list of phases has no other structure of this formula, so none was compared.", "The gap of a halide in r²SCAN+rVV10 is typically 25 to 35% too narrow, by our tests.", "With spin–orbit coupling a gap in r²SCAN+rVV10 is usually too narrow, so it needn't be nearer the real one than the gap without."], "structure": {"cell": {"a": 9.279, "b": 16.047, "c": 9.26, "beta": 109.55}, "sites": [["Cs", "2a", 0, 0, 0], ["Cs", "4g", 0, 0.3277, 0], ["Cs", "4h", 0, 0.1648, 0.5], ["K", "2d", 0, 0.5, 0.5], ["I", "4i", 0.2653, 0, 0.7452], ["I", "8j", 0.2375, 0.3412, 0.7386]], "relaxed_in": "r²SCAN+rVV10", "before_relaxation": {"source": "a calculated one from the Alexandria database", "space_group": "C2/m", "cell": {"a": 9.472, "b": 16.432, "c": 9.475, "beta": 109.52}, "sites": [["Cs", "2a", 0, 0, 0], ["Cs", "4g", 0, 0.3304, 0], ["Cs", "4h", 0, 0.1663, 0.5], ["K", "2d", 0, 0.5, 0.5], ["I", "4i", 0.2626, 0, 0.7421], ["I", "8j", 0.2402, 0.3403, 0.7415]]}}, "values": {"formation_energy_eV_per_atom": -1.743, "energy_above_hull_meV_per_atom": 41, "cohesive_energy_eV_per_atom": 2.87, "band_gap_eV": 4.41, "gap_is_direct": true, "least_direct_gap_eV": 4.41, "density_g_per_cm3": 3.74, "volume_Å3_per_atom": 54.14, "magnetic_order": "none", "formation_energy_with_spin_orbit_eV_per_atom": -1.73, "band_gap_with_spin_orbit_eV": 4.1, "least_direct_gap_with_spin_orbit_eV": 4.1, "dimensions_of_bonding": 3, "is_polar": false, "nearest_neighbours_Å": {"K–I": 3.6, "Cs–I": 3.79}, "neighbours": {"Cs1": "6 I (4 at 3.79 and 2 at 3.94 Å) [CsI₆ octahedron, angles 85 to 95°]", "Cs2": "6 I (2 at 3.79, 2 at 3.81 and 2 at 3.90 Å) [CsI₆ octahedron, angles 84 to 93°]", "Cs3": "6 I (4 at 3.80 and 2 at 3.81 Å) [CsI₆ octahedron, angles 84 to 93°]", "K": "6 I (4 at 3.60 and 2 at 3.63 Å) [KI₆ octahedron]", "I1": "1 K at 3.63 Å and 5 Cs (2 at 3.80, 2 at 3.81 and 1 at 3.94 Å)", "I2": "1 K at 3.60 Å and 5 Cs at 3.79 to 3.90 Å"}, "lowest_mixture_of_other_formulas": [{"formula": "CsI", "space_group": "Pm-3m", "share_of_atoms": 0.833, "formation_energy_eV_per_atom": -1.802, "structure_is_from": "the Materials Project"}, {"formula": "KI", "space_group": "Fm-3m", "share_of_atoms": 0.167, "formation_energy_eV_per_atom": -1.693, "structure_is_from": "the Materials Project"}], "energy_above_that_mixture_meV_per_atom": 41}, "notes_on_the_results": {"notes": ["The relaxed crystal is itself among the listed phases, one from Alexandria.", "No moments survive from a start with parallel spins.", "The band gap is direct, at Γ."], "on_the_method": {"known_error": "On compounds with a large volume per atom in our tests, it missed measured formation enthalpies by 0.06 eV per atom and volumes by 1.7% on average. Its competing phases and elements may have used any of our builds. Put on one zero, their energies agreed within 0.13 meV per atom in nine of ten, but about one magnetic run in fifty ended in another state."}}, "run_times": {"relaxation_and_ground_state": ["The learned potential PET-MAD, first guess at the structure, which DFT may not use (12 atoms): 11 s on 4 vCPUs (AMD EPYC).", "Our DFT code, r²SCAN+rVV10 single point, 2 runs (12 atoms): 17 s (12 k-points) and 66 s (20 k-points, spin-polarised) on 4 vCPUs (Intel Xeon).", "Our DFT code, r²SCAN+rVV10 relaxation, 2 runs (12 atoms): 12 s (4×4×4 k-mesh, 2 steps) and 14 s (20 k-points, 5 steps) on 16 vCPUs (Intel Xeon).", "Our DFT code, r²SCAN+rVV10 single point with band energies (12 atoms, 20 k-points, bands at 58 k-points): 23 s on 16 vCPUs (Intel Xeon).", "Our DFT code, r²SCAN+rVV10 single point with band energies (12 atoms, 20 k-points, bands at 5 k-points): 32 s on 4 vCPUs (Intel Xeon).", "Our DFT code, r²SCAN+rVV10+SOC single point with band energies, 2 runs (12 atoms, 12 k-points): 18 s (bands at 9 k-points) and 25 s (with a search for the band edges over many further k-points) on 16 vCPUs (Intel Xeon).", "Together these used 33 vCPU-minutes."]}}